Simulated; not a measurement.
{"formula": "SrAl2H2", "space_group": "P-3m1", "property": "Seebeck coefficient against doping and temperature", "of": {"carriers": "electrons"}, "method": {"name": "Boltzmann equation at a constant relaxation time, on r²SCAN's bands with spin–orbit coupling", "program": "The DFT code and BoltzTraP2 26.3.1", "known_error": "In our tests on six undoped semimetals at 300 K, it had the wrong sign in four, and missed the measured coefficients by 9 to 177 μV/K. In later tests with the DFT code on ScAs and WSi₂, whose bands overlap by over 1 eV, it had the right signs, and missed their small coefficients by up to 7 μV/K. Our only test on a doped crystal whose bands overlap by over 0.1 eV in r²SCAN was Cu₃SbSe₄, which is really a semiconductor, and there it missed measured coefficients by up to 340 μV/K."}, "notes": ["BoltzTraP2 interpolated the bands from 727 k-points that symmetry leaves distinct, and misses further points near the edges by about 1 meV.", "Each mass is that of one parabolic band with as many electrons and the same conductivity or Seebeck coefficient. Those are of the electrons alone, and count the undoped crystal's own among them.", "The values without an axis are for grains of all orientations side by side.", "While one sign of carrier conducts, the coefficient depends on how the relaxation time changes with energy, and not on its length. The second set of values has scattering in proportion to the density of states, which in doped crystals missed measurements by more, nearly always falling short, and sometimes had the wrong sign. Among undoped semimetals it had the measured sign in CoSi, NbP, NbAs, TaAs and ScAs, but on r²SCAN's bands not in Fe₂VAl.", "Doping only moves the Fermi level in the static crystal's bands, which is crude at 10²¹ per cm³. Phonon drag and polarons are left out, and whether the crystal can be so doped or so heated isn't calculated."], "caution": "Some of these results are doubtful; see the notes after them.", "structure": {"cell": {"a": 4.52, "c": 4.77}, "sites": [["Sr", "1a", 0, 0, 0], ["Al", "2d", "1/3", "2/3", 0.4592], ["H", "2d", "1/3", "2/3", 0.1031]], "relaxed_in": "r²SCAN", "starting_structure": "a measured one, of the deuterated compound, from the Crystallography Open Database"}, "values": {"net_doping_per_cm3": [1e+18, 1e+19, 1e+20, 1e+21], "seebeck_coefficient_microvolt_per_K": {"300 K": [-18, -18, -20, -20], "600 K": [-28, -29, -34, -40], "900 K": [-32, -33, -42, -57]}, "seebeck_coefficient_with_scattering_by_density_of_states_microvolt_per_K": {"300 K": [-7, -8, -11, -11], "600 K": [-5, -5, -12, -19], "900 K": [-6, -6, -12, -25]}, "seebeck_coefficient_by_axis_microvolt_per_K": {"a": {"300 K": [-8, -9, -12, -20], "600 K": [-11, -12, -19, -38], "900 K": [-10, -11, -21, -54]}, "c": {"300 K": [-48, -48, -43, -21], "600 K": [-83, -82, -77, -43], "900 K": [-105, -105, -101, -63]}}, "conductivity_over_relaxation_time_1e18_per_ohm_m_s": {"300 K": [40, 41, 44, 94], "600 K": [42, 43, 46, 94], "900 K": [46, 46, 49, 95]}, "conductivity_over_relaxation_time_by_axis_1e18_per_ohm_m_s": {"a": {"300 K": [46, 46, 48, 89], "600 K": [49, 49, 50, 90], "900 K": [53, 53, 54, 92]}, "c": {"300 K": [29, 29, 36, 100], "600 K": [30, 31, 37, 100], "900 K": [33, 33, 39, 100]}}, "undoped_seebeck_coefficient_microvolt_per_K": {"300 K": -18, "600 K": -28, "900 K": -32}, "undoped_seebeck_coefficient_with_scattering_by_density_of_states_microvolt_per_K": {"300 K": -7, "600 K": -4, "900 K": -6}, "undoped_seebeck_coefficient_by_axis_microvolt_per_K": {"a": {"300 K": -8, "600 K": -11, "900 K": -10}, "c": {"300 K": -48, "600 K": -83, "900 K": -105}}, "undoped_conductivity_over_relaxation_time_1e18_per_ohm_m_s": {"300 K": 40, "600 K": 42, "900 K": 46}, "undoped_conductivity_over_relaxation_time_by_axis_1e18_per_ohm_m_s": {"a": {"300 K": 46, "600 K": 49, "900 K": 53}, "c": {"300 K": 29, "600 K": 30, "900 K": 33}}, "undoped_carriers_of_each_sign_per_cm3": {"300 K": 1.7e+20, "600 K": 1.9e+20, "900 K": 2.2e+20}, "fermi_level_above_the_conduction_band_bottom_eV": {"300 K": [0.14, 0.14, 0.17, 0.43], "600 K": [0.13, 0.13, 0.17, 0.43], "900 K": [0.13, 0.13, 0.16, 0.42]}, "conductivity_mass_in_electron_masses": {"300 K": [0.24, 0.24, 0.25, 0.3], "600 K": [0.25, 0.25, 0.26, 0.31], "900 K": [0.26, 0.26, 0.27, 0.31]}, "seebeck_mass_in_electron_masses": {"300 K": [0.74, 0.74, 0.74, 0.75], "600 K": [0.74, 0.74, 0.74, 0.77], "900 K": [0.75, 0.75, 0.75, 0.79]}, "highest_power_factor_over_relaxation_time_1e10_W_per_m_K2_s": {"300 K": 3.9, "600 K": 15, "900 K": 31}, "doping_at_that_power_factor_per_cm3": {"300 K": 1e+21, "600 K": 1e+21, "900 K": 1e+21}, "seebeck_coefficient_at_that_power_factor_microvolt_per_K": {"300 K": -20, "600 K": -40, "900 K": -57}, "overlap_of_these_bands_eV": 0.46}, "ground_state": {"method": "r²SCAN", "program": "dft", "energy_above_hull_meV_per_atom": 29, "magnetic_order": "none"}, "notes_on_the_results": {"notes": ["The undoped crystal's own electrons and holes change the coefficient by 10 μV/K or more up to 10²⁰ per cm³ at 300 K, up to 10²⁰ at 600 K and up to 10²¹ at 900 K, and the second set's often at heavier doping and lower temperature too. Those values hang on the overlap, and on giving electrons and holes the same relaxation time. r²SCAN can close a real gap. HSE06 gives these bands no gap.", "The bands have an overlap of 0.46 eV, against an overlap of 0.45 eV without spin–orbit coupling. A narrow gap or an overlap can change much with the method, and these results with it.", "Within 0.3 eV of their bottom, the conduction bands have minima at M (3 valleys). Valleys with a barrier of under 15 meV between them count as one.", "If the real crystal has a gap, even HSE06 may leave it too narrow or closed, since the structure was relaxed without one, which can move the bonds that set it.", "The undoped values hang on the overlap, and the coefficient above all on the assumption that electrons and holes have the same relaxation time.", "The highest power factor is sought among the dopings of 10¹⁷ to 10²¹ per cm³ that give the coefficient the carriers' own sign, and leave the Fermi level within 0.5 eV of the overlap. At 300, 600 and 900 K it is still rising at one of those limits. At 300, 600 and 900 K its coefficient is under 100 μV/K in size, so the carriers' own conduction of heat would leave a poor thermoelectric."]}, "run_times": {"this_property": ["r²SCAN+SOC single point with band energies, 4 runs (5 atoms, 9×9×9 k-mesh): from 7 s (bands at 257 k-points) to 9 s (bands at 252 k-points) on 16 vCPUs, summing to 32 s.", "BoltzTraP2, band interpolation and Boltzmann transport (5 atoms, 4 bands, 727 irreducible k-points): 34 s on 4 vCPUs (Intel Xeon).", "BoltzTraP2, band interpolation and search for valleys (5 atoms, 4 bands, 727 irreducible k-points): 33 s on 4 vCPUs (Intel Xeon).", "Together these used 13 vCPU-minutes."]}}